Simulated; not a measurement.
{"formula": "ScPd2Pb", "space_group": "Fm-3m", "property": "surface energy and work function", "of": {"face": "(1 1 1)", "terminations": ["Sc, with Pd at 0.96 Å beneath it as cut", "Pd, with Pb at 0.96 Å beneath it as cut"]}, "method": {"name": "r²SCAN on a slab", "program": "dft", "known_error": "In our r²SCAN tests, work functions were 0.2 eV too low on average and up to 0.7 (37 faces of 16 crystals), and five elements' mean surface energies within 21% of measurement; compounds' are untested."}, "notes": ["The surface stress is rough: in our test on one face of a metal, it went from 0.8 to 1.9 N/m with the mesh and the thickness.", "The cut breaks 21.0 Sc–Pd (2.87 Å), 15.7 Pd–Pd (3.32 Å), 15.7 Sc–Pb (3.32 Å) and 10.5 Pd–Pb (2.87 Å) bonds per nm², for the two new faces together.", "The slab's two sides differ, so its energy and stress are their means, and any pair of numbers is in the order of the terminations.", "The slab is bare and stoichiometric. A learned potential (PET-OMat) chose its cut and starting positions, from which r²SCAN relaxed it, with its middle held. A reconstruction may have been missed, and no other thickness was tried.", "The values leave out spin–orbit coupling."], "values": {"mean_surface_energy_J_per_m2": 1.25, "work_function_eV": [3.06, 4.02], "mean_tensile_surface_stress_averaged_over_directions_N_per_m": 1.0, "outer_atoms_move_out_from_slab_middle_A": [{"Sc": -0.25}, {"Pd": -0.42}]}, "structure": {"cell": {"a": 6.638}, "sites": [["Sc", "4a", 0, 0, 0], ["Pd", "8c", 0.25, 0.25, 0.25], ["Pb", "4b", 0.5, 0.5, 0.5]], "relaxed_in": "r²SCAN", "starting_structure": "a calculated one from the Materials Cloud three-dimensional crystals database, as copied in the data set Massive Atomic Diversity", "slab": {"atoms": 16, "thickness_A": 15.3, "surface_cell": {"a": 4.69, "b": 4.69, "gamma": 120.0}}}, "ground_state": {"method": "r²SCAN", "program": "dft", "energy_above_hull_meV_per_atom": 9, "magnetic_order": "none"}, "notes_on_the_results": {"notes": ["Another cut of this face gives 1.2 J/m²."]}, "run_times": {"this_property": ["The learned potential PET-OMat, first guess at the structure, which DFT may not use (4 atoms): 8 s on 4 vCPUs (AMD EPYC).", "The learned potential PET-OMat, screening and relaxations of candidate slabs, 3 runs (at most 112 atoms): from 27 s (1 face) to 1.8 min (8 faces) on 16 vCPUs (AMD EPYC), summing to 2.7 min.", "r²SCAN relaxation in a fixed cell, 5 runs (cell with vacuum): from 12 s (16 atoms, 64 k-points, 5 steps) to 64 s (40 atoms, 36 k-points, 5 steps) on 16 vCPUs (AMD EPYC), summing to 3.0 min.", "r²SCAN single point, 6 runs: from 18 s (16 atoms, 144 k-points, cell with vacuum) to 58 s (40 atoms, 81 k-points, cell with vacuum) on 16 vCPUs (AMD EPYC), summing to 3.6 min.", "r²SCAN single point, 4 runs: from 25 s (4 atoms, 2,448 k-points) to 55 s (8 atoms, 1,620 k-points) on 4 vCPUs (AMD EPYC), summing to 2.7 min.", "Together these used 2.7 vCPU-hours.", "These runs were for 5 cuts of its faces together."]}}